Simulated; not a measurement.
{"conductor": "Al3Hf (D022)", "space_group": "I4/mmm (139)", "shape": "a free-standing (112) film", "atoms_in_the_bare_cut's_repeat": "Al9Hf3", "nominal_thickness_nm_at_r²SCAN's_lattice": 0.7, "series": ["The (112) films of Al3Hf (D022)", "Conductors' bare films of about 0.7 nm in thickness"], "about": "The ballistic conductance counts the channels that are open along the current, with the atoms at rest. It's the most that this perfect periodic structure could pass, with ideal contacts, and isn't a resistivity: a real line conducts far less once it's longer than a mean free path, and roughness can scatter its surface's states most.", "method": "Plane-wave PAW DFT in VASP, in r²SCAN, PBEsol, RPBE and PBEsol+SOC, at 450 eV, with the datasets Al and Hf_pv, about 15 Å of vacuum and no dipole correction. The structure is r²SCAN's, and in PBEsol and RPBE it's scaled evenly to that method's own bulk volume, without being relaxed again. PBEsol+SOC adds spin–orbit coupling to PBEsol's converged potential, without further self-consistency. The self-consistent run, which gives the work function, has a Gaussian smearing of 0.06 eV, and k-points that span 60 Å or more. In its fixed potential we took the bands and their slopes at 713 k-points in r²SCAN, on a mesh that is 3 times as fine near the Fermi level. Our own script then continued each level linearly across its cell of that mesh, found the chemical potential at 300 K, and averaged the number of open channels over the electrons' energies. The bulk's values are calculated likewise, along the same direction. The nominal thickness is that of a layer that holds the conductor's atoms at the bulk's mean volume for an atom. The excess energy is at 0 K, over as much of the bulk crystal as its atoms make. 1 fΩ m² is 10⁻¹⁵ Ω m², and one quantum is 77.5 µS.", "structure_found_by": "It's a flat cut through the crystal. It keeps r²SCAN's bulk lattice along its plane, in the shortest repeat. PBEsol relaxed all its atoms, both as cut and from a shaken start with no symmetry. The shaken one ended no lower, to within 5 meV, so r²SCAN then relaxed the other. Longer repeats and other packings weren't searched, so it needn't be the lowest form, and a real film might reconstruct or break up. r²SCAN's relaxation has 0.1 eV of smearing, and k-points that span 40 Å or more. With those it also tried a start with parallel moments and one with mixed signs. No moment of 0.1 μB stayed that lowers the cell by 3 meV, so the final runs start with no spin.", "tests": "Our sums gave free electrons' exact conductance within 1% in one, two and three dimensions, but they can miscount at a node or a small gap, usually upwards, unless the mesh there is very fine. Several metals' bulk conductances are within about 1% of those that a second code, our DFT code, gave by another method, and CoSi's and CuAl2's within 3%. A finer mesh moved most tested bulks' by at most about 1%. In seven films, of Cu, Ru, Mo, NiAl, MoP, CoSi and NbAs, a cutoff of 600 eV, 5 Å more vacuum, denser k-points or a finer mesh for the bands moved r²SCAN's conductance by at most 1.1%, its excess energy by 0.4% and its work function by 0.03 eV (0.7%). ", "lab_check": "The conductance hasn't been checked against measurements. The work functions missed our check, on 24 clean faces of ten elements, in films of 1.5 nm or more, against Derry, Kern and Worth's recommended values (as arXiv:1902.07811 quotes them). On average r²SCAN's were 0.28 eV (5.9%) off, PBEsol's 0.20 eV (4.2%) and RPBE's 0.41 eV (8.7%), mostly too low, where our mark was 5%. Their changes between faces were 38 to 43% off, against a mark of 35%, though about 89% had the right sign.", "results": {"r²SCAN": {"ballistic_conductance_along": {"[11-1]": {"in_quanta_of_2e2_over_h_per_nm_of_width": 3.91, "per_area_of_the_cross_section_per_fOhm_m2": 0.43, "the_bulk's_per_fOhm_m2": 0.485, "over_the_bulk's": 0.886, "quanta_with_the_chemical_potential_shifted_by_eV": {"-0.2": 4.0, "-0.1": 4.38, "+0.1": 3.38, "+0.2": 4.44}, "conductivity_over_the_bulk's_if_all_states_had_one_lifetime": 0.469}, "[1-10]": {"in_quanta_of_2e2_over_h_per_nm_of_width": 4.82, "per_area_of_the_cross_section_per_fOhm_m2": 0.53, "the_bulk's_per_fOhm_m2": 0.465, "over_the_bulk's": 1.14, "quanta_with_the_chemical_potential_shifted_by_eV": {"-0.2": 4.7, "-0.1": 4.85, "+0.1": 4.12, "+0.2": 4.07}, "conductivity_over_the_bulk's_if_all_states_had_one_lifetime": 0.543}}, "density_of_states_at_the_chemical_potential_per_eV_and_atom_of_the_conductor": 0.613, "the_bulk's_density_of_states": 0.289, "work_function_eV": 4.07, "excess_energy_eV_per_atom": 0.506, "excess_energy_per_nominal_surface_J_m2": 1.68}, "PBEsol": {"lengths_scaled_by": 0.999, "ballistic_conductance_along": {"[11-1]": {"in_quanta_of_2e2_over_h_per_nm_of_width": 4.15, "per_area_of_the_cross_section_per_fOhm_m2": 0.456, "the_bulk's_per_fOhm_m2": 0.485, "over_the_bulk's": 0.941, "quanta_with_the_chemical_potential_shifted_by_eV": {"-0.2": 3.98, "-0.1": 4.25, "+0.1": 4.0, "+0.2": 4.53}, "conductivity_over_the_bulk's_if_all_states_had_one_lifetime": 0.516}, "[1-10]": {"in_quanta_of_2e2_over_h_per_nm_of_width": 4.82, "per_area_of_the_cross_section_per_fOhm_m2": 0.53, "the_bulk's_per_fOhm_m2": 0.462, "over_the_bulk's": 1.15, "quanta_with_the_chemical_potential_shifted_by_eV": {"-0.2": 4.59, "-0.1": 4.7, "+0.1": 4.16, "+0.2": 3.58}, "conductivity_over_the_bulk's_if_all_states_had_one_lifetime": 0.531}}, "density_of_states_at_the_chemical_potential_per_eV_and_atom_of_the_conductor": 0.682, "the_bulk's_density_of_states": 0.31, "work_function_eV": 4.12, "excess_energy_eV_per_atom": 0.522, "excess_energy_per_nominal_surface_J_m2": 1.74}, "RPBE": {"lengths_scaled_by": 1.0134, "ballistic_conductance_along": {"[11-1]": {"in_quanta_of_2e2_over_h_per_nm_of_width": 3.96, "per_area_of_the_cross_section_per_fOhm_m2": 0.429, "the_bulk's_per_fOhm_m2": 0.474, "over_the_bulk's": 0.906, "quanta_with_the_chemical_potential_shifted_by_eV": {"-0.2": 4.21, "-0.1": 4.28, "+0.1": 3.98, "+0.2": 4.54}, "conductivity_over_the_bulk's_if_all_states_had_one_lifetime": 0.503}, "[1-10]": {"in_quanta_of_2e2_over_h_per_nm_of_width": 4.71, "per_area_of_the_cross_section_per_fOhm_m2": 0.511, "the_bulk's_per_fOhm_m2": 0.454, "over_the_bulk's": 1.13, "quanta_with_the_chemical_potential_shifted_by_eV": {"-0.2": 4.57, "-0.1": 4.72, "+0.1": 4.16, "+0.2": 3.68}, "conductivity_over_the_bulk's_if_all_states_had_one_lifetime": 0.533}}, "density_of_states_at_the_chemical_potential_per_eV_and_atom_of_the_conductor": 0.662, "the_bulk's_density_of_states": 0.316, "work_function_eV": 3.92, "excess_energy_eV_per_atom": 0.444, "excess_energy_per_nominal_surface_J_m2": 1.44}, "PBEsol+SOC": {"lengths_scaled_by": 0.999, "ballistic_conductance_along": {"[11-1]": {"in_quanta_of_2e2_over_h_per_nm_of_width": 3.87, "per_area_of_the_cross_section_per_fOhm_m2": 0.426, "the_bulk's_per_fOhm_m2": 0.48, "over_the_bulk's": 0.888, "quanta_with_the_chemical_potential_shifted_by_eV": {"-0.2": 3.8, "-0.1": 3.98, "+0.1": 3.74, "+0.2": 4.33}, "conductivity_over_the_bulk's_if_all_states_had_one_lifetime": 0.441}, "[1-10]": {"in_quanta_of_2e2_over_h_per_nm_of_width": 4.44, "per_area_of_the_cross_section_per_fOhm_m2": 0.489, "the_bulk's_per_fOhm_m2": 0.456, "over_the_bulk's": 1.07, "quanta_with_the_chemical_potential_shifted_by_eV": {"-0.2": 4.42, "-0.1": 4.18, "+0.1": 3.85, "+0.2": 3.47}, "conductivity_over_the_bulk's_if_all_states_had_one_lifetime": 0.474}}, "density_of_states_at_the_chemical_potential_per_eV_and_atom_of_the_conductor": 0.689, "the_bulk's_density_of_states": 0.309}}, "agreement_on_the_conductance_per_area": {"[11-1]": {"range_across_methods_as_percent_of_their_mean": 7, "it_is": "below the bulk's in every method"}, "[1-10]": {"range_across_methods_as_percent_of_their_mean": 8, "it_is": "above the bulk's in every method"}}, "inside_the_film": {"about": "In r²SCAN. The shares of the conductance along [11-1] weigh each state by its projections on the atoms' spheres, which favour d orbitals.", "layers": 3, "spacings_of_the_top_layers_in_the_bulk_and_here_A": [[2.349, 2.329], [2.349, 2.329]], "percent_of_the_conductance_by_layer_from_the_top": [["Al3Hf", 40.2], ["Al3Hf", 19.6], ["Al3Hf", 40.2]]}, "structure_in_r²SCAN": {"repeat_A": [[5.2206, 0.0, 0.0], [0.0, 5.5422, 0.0]], "currents'_directions": {"[11-1]": [1.0, 0.0, 0.0], "[1-10]": [0.0, 1.0, 0.0]}, "atoms_A": [["Al", 4.856, 4.211, 7.544], ["Al", 4.856, 1.331, 7.544], ["Al", 2.007, 2.771, 7.464], ["Hf", 2.277, 0.0, 7.533], ["Al", 1.139, 1.34, 9.85], ["Al", 1.139, 4.202, 9.85], ["Al", 3.75, 0.0, 9.85], ["Hf", 3.75, 2.771, 9.85], ["Al", 2.643, 4.211, 12.156], ["Al", 2.643, 1.331, 12.156], ["Al", 0.272, 2.771, 12.236], ["Hf", 0.001, 0.0, 12.167]]}, "run_times": ["r²SCAN relaxation of a bulk crystal, in VASP, 2 runs (4 atoms): 52 to 136 s each on 16 vCPUs (AMD EPYC).", "r²SCAN bands of a bulk crystal, in VASP (4 atoms): 878 s on 32 vCPUs (AMD EPYC).", "PBEsol relaxation of a bulk crystal, in VASP, 2 runs (4 atoms): 27 to 42 s each on 16 vCPUs (AMD EPYC, Intel Xeon).", "PBEsol bands of a bulk crystal, in VASP (4 atoms): 510 s on 32 vCPUs (AMD EPYC).", "RPBE relaxation of a bulk crystal, in VASP, 2 runs (4 atoms): 23 to 39 s each on 16 vCPUs (AMD EPYC, Intel Xeon).", "RPBE bands of a bulk crystal, in VASP (4 atoms): 536 s on 32 vCPUs (AMD EPYC).", "PBEsol bands with spin–orbit coupling of a bulk crystal, in VASP (4 atoms): 1,892 s on 32 vCPUs (AMD EPYC).", "PBEsol relaxation of a film, in VASP, 2 runs (12 atoms): 128 to 429 s each on 16 vCPUs (AMD EPYC).", "r²SCAN relaxation of a film, in VASP (12 atoms): 365 s on 16 vCPUs (AMD EPYC).", "r²SCAN single point of a film, in VASP, 2 runs (12 atoms): 427 to 559 s each on 16 vCPUs (AMD EPYC).", "r²SCAN bands of a film, in VASP (12 atoms): 4,848 s on 16 vCPUs (AMD EPYC).", "r²SCAN single point of a bulk crystal, in VASP (4 atoms): 1,009 s on 16 vCPUs (AMD EPYC).", "PBEsol bands of a film, in VASP (12 atoms): 2,093 s on 16 vCPUs (Intel Xeon).", "PBEsol single point of a bulk crystal, in VASP (4 atoms): 222 s on 16 vCPUs (AMD EPYC).", "RPBE bands of a film, in VASP (12 atoms): 2,346 s on 16 vCPUs (Intel Xeon).", "RPBE single point of a bulk crystal, in VASP (4 atoms): 391 s on 16 vCPUs (Intel Xeon).", "PBEsol bands with spin–orbit coupling of a film, in VASP (12 atoms): 13,396 s on 16 vCPUs (AMD EPYC)."]}